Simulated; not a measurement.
{"formula": "Mg(BH4)2", "space_group": "P4_2nm", "property": "refractive index and optical absorption", "method": {"name": "r²SCAN by independent particles, moved to HSE06's gap, without excitons, local fields, phonons or spin–orbit coupling", "program": "dft", "known_error": "In our tests on 54 crystals with direct gaps over 1.2 eV, it missed the refractive index measured below the gap by 3% on average, while Abbe numbers were about a quarter too high, and absorption near the edge was often only half the measured."}, "notes": ["The onsets share the error of HSE06's gap. In our tests on 19 crystals other than halides to which it gave over 6 eV, HSE06 missed the measured gap, mostly an edge of absorption, by 0.65 eV on average, and was usually too narrow.", "The remaining notes are on the crystal's structure and ground state.", "The gap in r²SCAN is typically 20 to 30% too narrow, by our tests."], "structure": {"cell": {"a": 5.79, "c": 5.61}, "sites": [["Mg", "2a", 0, 0, 0], ["B", "4c", 0.2358, 0.2358, 0.2617], ["H", "4c", 0.2253, 0.2253, 0.4759], ["H", "4c", 0.3751, 0.3751, 0.185], ["H", "8d", 0.0476, 0.2986, 0.1888]], "relaxed_in": "r²SCAN", "starting_structure": "a calculated one from the Materials Project"}, "values": {"refractive_index_at_long_wavelengths": 1.61, "electronic_permittivity": 2.59, "refractive_index_at_589_nm": 1.63, "refractive_index_at_589_nm_by_polarisation": {"across c": 1.63, "along c": 1.62}, "birefringence_at_long_wavelengths": 0.011, "birefringence_at_589_nm": 0.012, "abbe_number": 47, "onset_of_direct_absorption_at_1_per_μm_eV": 7.29, "onset_above_band_gap_eV": 0.59, "onset_of_direct_absorption_at_10_per_μm_eV": 7.94, "direct_absorption_at_589_nm_per_μm": 0, "efficiency_of_an_ideal_solar_cell_0.5_μm_thick_by_direct_absorption_percent": 0.0}, "ground_state": {"method": "r²SCAN", "program": "dft", "energy_above_hull_meV_per_atom": 31, "magnetic_order": "none"}, "notes_on_the_results": {"notes": ["Every transition is moved up by 0.84 eV, which makes the least direct gap 6.70 eV, as in HSE06. That is also its band gap.", "The transition across r²SCAN's least direct gap, at Γ, is forbidden or nearly so: its Kane energy 2|p|²/m is under 0.01 eV. The first transition at that point whose mean Kane energy is 1 eV or more lies 0.58 eV higher.", "Direct absorption that is under 1 per μm, but can still matter in a thick piece, begins at the least direct gap of 6.70 eV.", "Some polarisation reaches 1 per μm at 7.27 eV, and at 7.67 eV all of them do, a spread of 0.40 eV. By axis, it is first reached at 7.27 eV across c and 7.67 eV along c.", "Up to 14 eV, the mean ε₂, smoothed, has a peak of 5.2 at 10.7 eV.", "The remaining notes are on the crystal's structure and ground state.", "The crystal lies 31 meV per atom above another structure of this formula, one from the Materials Project in space group I-4m2."]}, "run_times": {"this_property": ["HSE06 single point with band energies (22 atoms, 36 k-points, bands at 4 k-points): 12 s on 16 vCPUs (AMD EPYC).", "r²SCAN single point with independent-particle optics, 2 runs (22 atoms, 5×5×5 k-mesh): 11 s (1 k-point for the optics, 37 empty bands) and 57 s (53 empty bands) on 4 vCPUs (AMD EPYC).", "Together these used 7.7 vCPU-minutes."]}}